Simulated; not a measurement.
{"formula": "HfIrGa", "space_group": "P-62m", "property": "magnetic ground state among collinear orders", "method": {"name": "r²SCAN", "program": "dft", "known_error": "On metals with no moment on V to Ni or in an f shell in our tests, it told rightly whether a magnet has a net moment or is an antiferromagnet in 4 of 7, gave moments to 7 of 18 that have no magnetic order, and made weak magnets' moments several times too large. Its competing phases and elements may have used any of our builds. Put on one zero, their energies agreed within 0.13 meV per atom in nine of ten, but about one magnetic run in fifty ended in another state."}, "notes": ["The moments are spins alone, and a site's is that within a sphere whose radius is about 0.4 of its atom's shortest bond.", "A label such as Ir1 counts that element's sites, in the structure's order.", "The values with spin–orbit coupling rest on a further run, with no atom moved and the spins started along c. All the others leave it out.", "The polarisation is averaged over about 0.1 eV."], "caution": "Some of these results are doubtful; see the notes after them.", "structure": {"cell": {"a": 7.363, "c": 3.191}, "sites": [["Hf", "3f", 0.3854, 0, 0], ["Ir", "1a", 0, 0, 0], ["Ir", "2d", "1/3", "2/3", 0.5], ["Ga", "3g", 0.7209, 0, 0.5]], "relaxed_in": "r²SCAN", "starting_structure": "a calculated one, made by putting other elements into a structure from the Materials Project or the Crystallography Open Database and relaxing it with the learned potential PET-OMat"}, "values": {"magnetic_order": "ferromagnetic", "kind_of_order_is_decided_in_this_method": false, "net_moment_μB_per_formula_unit": 0.07, "magnetisation_T": 0.017, "site_moments_μB": {"Ir1": 0.18}, "spin_polarisation_at_fermi_level_percent": 46, "with_spin_orbit": {"sizes_of_spin_moments_μB": {"Ir": {"from": 0.01, "to": 0.12}}, "net_spin_moment_μB_per_formula_unit": 0.05}, "without_it_on_the_same_k_points": {"sizes_of_spin_moments_μB": {"Ir": {"from": 0.02, "to": 0.2}}, "net_spin_moment_μB_per_formula_unit": 0.08}, "list_of_orders": [{"order": "parallel spins", "energy_meV_per_magnetic_atom": 0}, {"order": "spins opposed in 2/3 of the Ir1–Ir1 pairs at 7.36 Å", "energy_meV_per_magnetic_atom": 1.7}, {"order": "no moments", "energy_meV_per_magnetic_atom": 9.0}]}, "ground_state": {"method": "r²SCAN", "program": "dft", "energy_above_hull_meV_per_atom": 0}, "notes_on_the_results": {"notes": ["By their coarse meshes of k-points, the list's energies can be several meV off.", "The magnetic order is undecided, since the lowest states are too close to rank with confidence. The values are for one of them. DFT often gives a metal weak moments that the real one lacks, so this one's may not be real.", "This is the lowest state found from six collinear starts. The list's distances and energies, per magnetic atom, are from rougher runs with fewer k-points, on the structure relaxed from parallel spins. With the full k-points, and relaxed only where that promised a gain, the best other state lies 1.8 meV per magnetic atom higher. The atoms that count as magnetic here are 1/3 of the Ir.", "Spin–orbit coupling takes the ground state's density of states at the Fermi level from 0.31 to 0.24 per eV per atom."]}}